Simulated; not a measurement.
{"formula": "K2GaF5", "space_group": "C2/m", "property": "refractive index and optical absorption", "method": {"name": "r²SCAN by independent particles, moved to HSE06's gap, without excitons, local fields, phonons or spin–orbit coupling", "program": "dft", "known_error": "In our tests on 54 crystals with direct gaps over 1.2 eV, it missed the refractive index measured below the gap by 3% on average, while Abbe numbers were about a quarter too high, and absorption near the edge was often only half the measured."}, "notes": ["The onsets rest on HSE06's gap, which is too narrow in such halides, and leave out excitons, which lower a real edge and so take back part of that error. In our tests on five, that gap lay from 1.5 eV under the measured edge of absorption to 0.3 above it.", "The remaining notes are on the crystal's structure and ground state.", "The gap of a halide in r²SCAN is typically 25 to 35% too narrow, by our tests."], "values": {"refractive_index_at_long_wavelengths": 1.42, "electronic_permittivity": 2.03, "refractive_index_at_589_nm": 1.43, "birefringence_at_long_wavelengths": 0.008, "birefringence_at_589_nm": 0.008, "abbe_number": 110, "onset_of_direct_absorption_at_1_per_μm_eV": 8.57, "onset_above_band_gap_eV": 0.25, "onset_of_direct_absorption_at_10_per_μm_eV": 9.1, "direct_absorption_at_589_nm_per_μm": 0, "efficiency_of_an_ideal_solar_cell_0.5_μm_thick_by_direct_absorption_percent": 0.0}, "structure": {"cell": {"a": 12.96, "b": 5.643, "c": 7.202, "beta": 118.12}, "sites": [["K", "4i", 0.0264, 0, 0.7518], ["K", "4i", 0.333, 0, 0.7254], ["Ga", "4i", 0.3116, 0, 0.2189], ["F", "4e", 0.25, 0.25, 0], ["F", "4i", 0.1603, 0, 0.1943], ["F", "4i", 0.4409, 0, 0.1708], ["F", "8j", 0.1371, 0.2601, 0.5809]], "relaxed_in": "r²SCAN", "starting_structure": "a guess, made by putting other elements into another crystal's structure, and relaxing or resizing it with learned potentials"}, "ground_state": {"method": "r²SCAN", "program": "dft", "energy_above_hull_meV_per_atom": 0, "magnetic_order": "none"}, "notes_on_the_results": {"notes": ["Every transition is moved up by 1.44 eV, which makes the least direct gap 8.34 eV, as in HSE06. That is also its band gap, to within 0.02 eV.", "The transition across r²SCAN's least direct gap, at Γ, is weak: its Kane energy 2|p|²/m is 0.42 eV, as a mean over polarisations. The first transition at that point whose mean Kane energy is 1 eV or more lies 0.23 eV higher.", "Some polarisation reaches 1 per μm at 8.42 eV, and at 8.75 eV all of them do, a spread of 0.33 eV. The first polarisation lies along b and the last at 30° from a, 90° apart.", "Up to 15 eV, the mean ε₂, smoothed by 0.1 eV, has peaks of 0.72 at 9.9 eV and 1.8 at 13.7 eV."]}, "run_times": {"this_property": ["HSE06 single point with band energies (16 atoms, 30 k-points, bands at 5 k-points): 21 s on 16 vCPUs (Intel Xeon).", "r²SCAN single point with independent-particle optics (16 atoms, 72 k-points, 36-point k-mesh for the optics, 123 bands, k·p interpolation between the k-points): 62 s on 4 vCPUs (Intel Xeon).", "r²SCAN single point with independent-particle optics (16 atoms, 72 k-points, 1 k-point for the optics, 37 empty bands): 33 s on 4 vCPUs (Intel Xeon).", "Together these used 12 vCPU-minutes."]}}